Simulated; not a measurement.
{"formula": "InGaS3", "space_group": "Cmc2_1", "property": "point defect", "of": {"defect": "Mg on In's site"}, "method": {"name": "HSE06 supercell at one k-point, with the atoms held where r²SCAN+rVV10 left them after a search in PBEsol, and corrected for its size", "program": "VASP 6.6.1, with our DFT code for the band gap and the permittivities, and pydefect 0.10.1 for the correction", "known_error": "Only two deep acceptors' levels were checked, which were 0.06 and 0.13 eV deeper than measured; it binds localised holes less deeply than our study in r²SCAN, by up to 2 eV in the widest gaps."}, "notes": ["Charges from +3 to −1 were calculated, in a supercell of 50 atoms whose images lie 9.7 Å apart. There, at one mean-value k-point, away from Γ, VASP relaxed 16 defect structures with PBEsol, and then, with r²SCAN+rVV10, the best at each charge that the defect held. A relaxation stops, often at its first step in the second functional, once it is predicted to gain under 4 meV more in the first or 8 meV in the second, and that gain is counted. One that runs out of steps may have up to 50 meV left. The size correction (after Kumagai and Oba) uses a static permittivity of 6.7 to 12.6 by axis.", "This Mg has no valence electron left to give once the defect's charge is −1, so at +1 and +3 the further holes are on the host's atoms. Only the nearest neighbours are listed, so longer bonds may be left out.", "The remaining notes are on the crystal's structure and ground state.", "The gap in r²SCAN+rVV10 is typically 20 to 30% too narrow, by our tests."], "caution": "Some of these results are doubtful; see the notes after them.", "structure": {"cell": {"a": 3.763, "b": 19.235, "c": 6.157}, "sites": [["In", "4a", 0, 0.1667, 0], ["Ga", "4a", 0, 0.3856, 0.0555], ["S", "4a", 0, 0.0646, 0.7064], ["S", "4a", 0, 0.2797, 0.2402], ["S", "4a", 0, 0.3969, 0.6948]], "relaxed_in": "r²SCAN+rVV10", "starting_structure": "a calculated one from the Materials Project"}, "values": {"host_band_gap_eV": 2.77, "stable_charges": null, "transition_levels": [{"charges": "+3/+1", "above_valence_band_eV": null, "below_conduction_band_eV": null}, {"charges": "+1/-1", "above_valence_band_eV": 0.71, "below_conduction_band_eV": 2.06}]}, "ground_state": {"method": "r²SCAN+rVV10", "program": "our DFT code", "energy_above_hull_meV_per_atom": 0, "magnetic_order": "none"}, "notes_on_the_results": {"notes": ["VASP then ran HSE06 on four of the defect's structures and on the perfect cell, with the atoms held. Those are the states that were stable in r²SCAN or might become so, and the hybrid hasn't tested any other charge. The valence-band top is the perfect cell's highest level, moved by r²SCAN's step from its k-point to the true top, and the gap of 2.8 eV is HSE06's by our DFT code.", "As the Fermi level rises through the gap, the defect's charge seems to go from +3 to +1, then −1. (+3/+1) isn't settled: at a charge of +2, no state was found that holds its electron, but with a calculated band mass of 0.25 free-electron masses that would be bound too tightly for a hydrogen-like model. Whatever that state's energy, the charges +3 and +1 cross 0.11 eV above the valence-band top and 2.66 eV below the conduction-band bottom. The charge of +1 may not be stable at all, since the state at a charge of +2 may lie lower. (+1/−1) lies 0.71 eV above the valence-band top and 2.06 eV below the conduction-band bottom. It takes more than one electron at once (negative U), and there the charge 0 lies 0.37 eV higher.", "Counting from the valence-band top, the study from r²SCAN+rVV10's energies, in the same gap, has (+3/+1) unsettled at 0.05 eV; (+1/0) at 0.52 eV; (0/−1) at 0.61 eV. That study's energy at a charge of 0 isn't plain r²SCAN's, whose self-interaction tends to spread a carrier. The trapped hole's energy is taken from its orbital, as calculated in the same structure without that carrier.", "At a charge of −1, it has 6 S at 2.49 to 2.66 Å, where In had 6 S at 2.54 to 2.68 Å. At a charge of +1, it has 6 S at 2.48 to 2.70 Å, where In had 6 S at 2.54 to 2.68 Å, and lies 0.4 Å off the site, and 2 S atoms have moved 0.9 Å off their sites, and two S have formed a bond of 2.12 Å. At a charge of +3, it has 5 S at 2.45 to 2.65 Å, where In had 6 S at 2.54 to 2.68 Å (of which 1 S is now 3.28 Å away), and lies 0.5 Å off the site, and one S atom has moved 1.6 Å off its site, and two S have formed a bond of 2.03 Å.", "At a charge of +3, HSE06 leaves a force of 0.7 eV/Å, net of any in the perfect cell, on an atom, so that state might gain up to some tenths of an eV by relaxing. With self-interaction taken out, the study in r²SCAN traps a hole 0.61 eV from the valence-band top, at a charge of 0. Methods can differ by half an eV or more on such a carrier, even on one structure.", "HSE06 often makes so wide a gap too narrow, by a few tenths of an eV or, in the widest, by over 2 eV, so levels may lie further from one edge or both than is given, and one just inside the true gap may be missed."]}, "run_times": {"this_property": ["Our DFT code, r²SCAN single point, 2 runs (10 atoms): 9 s (40 k-points) and 22 s (200 k-points) on 4 vCPUs (AMD EPYC).", "Our DFT code, r²SCAN single point with band energies, 3 runs (10 atoms): from 12 s (40 k-points, bands at 14 k-points) to 25 s (40 k-points, bands at 63 k-points) on 4 vCPUs (AMD EPYC), summing to 50 s.", "Our DFT code, HSE06 single point with band energies (10 atoms, 48 k-points, bands at 4 k-points): 66 s on 16 vCPUs (AMD EPYC).", "Our DFT code, r²SCAN DFPT Γ-point phonons, permittivity and Born charges with their ground state (10 atoms, 60 k-points, further k-points of its own for the field's response): 38 s on 16 vCPUs (AMD EPYC).", "pydefect, finite-size charge corrections, 28 runs: 2 to 4 s each on 4 vCPUs, summing to 73 s.", "Its runs, timed or not, include those on the perfect crystal, and the semilocal search for the defect's structures."]}}